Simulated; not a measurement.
{"formula": "La3Ga11", "space_group": "Immm", "property": "relaxed structure and formation energy", "method": {"name": "r²SCAN", "program": "dft", "known_error": "On alloys and other crystals with few anions or none in our tests, it missed measured formation enthalpies by 0.05 eV per atom and volumes by 1.5% on average. Its competing phases and elements may have used any of our builds. Put on one zero, their energies agreed within 0.13 meV per atom in nine of ten, but about one magnetic run in fifty ended in another state."}, "notes": ["A learned potential took the relaxation's first steps, and DFT finished it. No distortion of lower symmetry was looked for, except any that an order of spins or orbitals brings, so the crystal may be unstable against one.", "The hull is built from a list of measured and predicted phases of these elements, in the same method. Most of those were relaxed by a learned potential and then loosely by DFT, which in a few left the potential's cell as it was.", "The states at the Fermi level are averaged over about 0.1 eV.", "A label such as La1 counts that element's sites, in the structure's order.", "The formation energy is relative to double hcp La and α-Ga.", "Our list of phases has no other structure of this formula, so none was compared."], "values": {"formation_energy_eV_per_atom": -0.562, "energy_above_hull_meV_per_atom": 32, "cohesive_energy_eV_per_atom": 3.64, "band_gap_eV": 0.0, "states_at_fermi_level_per_eV_per_atom": 0.27, "unenhanced_sommerfeld_coefficient_mJ_per_K2_per_mol_of_atoms": 0.63, "density_g_per_cm3": 6.82, "volume_Å3_per_atom": 20.58, "magnetic_order": "none", "dimensions_of_bonding": 3, "is_polar": false, "nearest_neighbours_Å": {"Ga–Ga": 2.57, "La–Ga": 3.19}, "neighbours": {"La1": "16 Ga (4 at 3.30, 8 at 3.34 and 4 at 3.55 Å)", "La2": "14 Ga at 3.19 to 3.54 Å", "Ga1": "8 Ga (4 at 3.02 and 4 at 3.12 Å) and 4 La at 3.19 Å [cuboctahedron]", "Ga2": "8 Ga (2 at 2.63, 4 at 2.93 and 2 at 3.12 Å) and 4 La (2 at 3.20 and 2 at 3.55 Å)", "Ga3": "6 Ga at 2.61 to 3.02 Å and 4 La (2 at 3.22, 1 at 3.30 and 1 at 3.54 Å) [2 more Ga at 3.50 Å]", "Ga4": "5 Ga at 2.57 to 2.67 Å and 4 La (2 at 3.29 and 2 at 3.34 Å)"}, "lowest_mixture_of_other_formulas": [{"formula": "LaGa3", "space_group": "C2/m", "share_of_atoms": 0.667, "formation_energy_eV_per_atom": -0.682, "structure_is_by_analogy": true}, {"formula": "LaGa6", "space_group": "C2/m", "share_of_atoms": 0.333, "formation_energy_eV_per_atom": -0.419, "structure_is_from": "our own calculations"}], "energy_above_that_mixture_meV_per_atom": 32}, "structure": {"cell": {"a": 4.401, "b": 9.99, "c": 13.104}, "sites": [["La", "2a", 0, 0, 0], ["La", "4i", 0, 0, 0.3239], ["Ga", "2d", 0.5, 0, 0.5], ["Ga", "4h", 0, 0.2215, 0.5], ["Ga", "8l", 0, 0.2675, 0.1471], ["Ga", "8l", 0, 0.3713, 0.3349]], "relaxed_in": "r²SCAN", "before_relaxation": {"source": "a calculated one from the Alexandria database", "space_group": "Immm", "cell": {"a": 4.379, "b": 10.173, "c": 13.173}, "sites": [["La", "2a", 0, 0, 0], ["La", "4i", 0, 0, 0.3224], ["Ga", "2d", 0.5, 0, 0.5], ["Ga", "4h", 0, 0.2201, 0.5], ["Ga", "8l", 0, 0.2696, 0.1458], ["Ga", "8l", 0, 0.3724, 0.3352]]}}, "notes_on_the_results": {"notes": ["The relaxed crystal is itself among the listed phases, one built by analogy with a form of La₃Al₁₁.", "No lower state came from starting with parallel or opposed spins.", "Its electrons could fill whole bands, but these overlap the next by at least 0.90 eV."]}, "run_times": {"relaxation_and_ground_state": ["The learned potential PET-MAD, first guess at the structure, which DFT may not use (14 atoms): 14 s on 4 vCPUs (AMD EPYC).", "r²SCAN single point, 4 runs (14 atoms): from 15 s (135 k-points, light settings) to 23 s (192 k-points, light settings) on 4 vCPUs (AMD EPYC), summing to 75 s.", "r²SCAN single point, 9 runs: from 9 s (14 atoms, 135 k-points, spin-polarised, light settings) to 21 s (28 atoms, 96 k-points, spin-polarised, light settings) on 16 vCPUs (AMD EPYC), summing to 2.0 min.", "r²SCAN relaxation (14 atoms, 135 k-points, 5 steps): 25 s on 16 vCPUs (AMD EPYC).", "r²SCAN single point with band energies (14 atoms, 160 k-points, bands at 148 k-points): 20 s on 16 vCPUs (AMD EPYC).", "Together these used 50 vCPU-minutes."]}}